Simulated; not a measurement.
{"formula": "PrAlO3", "space_group": "R-3c", "property": "the elastic constants, and the bulk, shear and Young's moduli", "method": {"name": "small strains, starting from the crystal as relaxed in LAK", "program": "VASP 6.6.1", "run_in": "LAK", "as_run": ["VASP strained the relaxed crystal, in LAK."], "in_general": "The cell is strained slightly along each independent direction, its atoms are relaxed, and the elastic constants are read from the stresses, in the ground state's own method and magnetic order. The moduli are Hill's means for a dense polycrystal at 0 K. They say how a perfect crystal gives at first, and nothing of when it yields or breaks. Our DFT code, VASP or ABINIT gives the forces and stresses, and our own scripts fit the constants to them. Outside our DFT code they also relax the atoms, and they correct VASP's stress for its cutoff.", "caveats": ["Our PAW files hold the 4f electrons of Pr in the core, as those of a trivalent ion, so its 4f moments and levels are left out unless a method treats that shell by name."]}, "notes": ["VASP strained the relaxed crystal, in LAK."], "values": {"bulk_modulus_in_GPa": 202, "shear_modulus_in_GPa": 133, "Young's_modulus_in_GPa": 326}, "structure": {"cell": {"a": 5.383, "c": 13.093}, "sites": [["Pr", "6a", 0, 0, 0.25], ["Al", "6b", 0, 0, 0], ["O", "18e", 0.4582, 0, 0.25]], "relaxed_in": "LAK", "starting_structure": "a calculated one from the Materials Project"}, "notes_on_the_results": {"notes": ["Elastic constants in GPa (atoms relaxed under strains of about 1%, x along a and y in the plane of a and b): C₁₁ = 386, C₁₂ = 123, C₁₃ = 91.4, C₃₃ = 431, C₄₄ = 128, C₁₄ = 33.2.", "A polycrystal, by Hill's mean: bulk modulus 202 GPa, shear modulus 133 GPa, Young's modulus 326 GPa, Poisson's ratio 0.23."]}, "run_times": {"this_calculation": ["The learned potential PET-OMat, finite-difference Hessian to precondition DFT's relaxation, 5 runs (10 atoms): 9 to 10 s each on 4 vCPUs (AMD EPYC), summing to 46 s.", "VASP, LAK relaxation in a fixed cell for the elastic constants, 5 runs (10 atoms, 6×6×6 k-mesh): from 1.7 min (2 steps) to 4.7 min (4 steps) on 16 vCPUs, summing to 19 min.", "Together these used 5.0 vCPU-hours."]}}